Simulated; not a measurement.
{"material": "ScTe", "space_group": "P6_3/mmc (194)", "method": "Plane-wave PAW DFT in our DFT code, on a perfect, fully ordered crystal, which may really be disordered, or stable only at another pressure or temperature. The main method, r²SCAN, relaxed it at 0 K within its space group, and searched its primitive cell for a lower electronic or magnetic state. Its Fermi surface is in r²SCAN, PBEsol, LAK (the meta-GGA of Lebeda, Aschebrock and Kümmel), HSE06 and r²SCAN with spin–orbit coupling, all from that structure and any moments, with no further search. Spin–orbit coupling is left out unless it's named. The interpolated bands were cut into sheets at a row of energies, for a thermal mean at 295 K, and Chambers's formula was summed over the electrons' semiclassical orbits on them, without magnetic breakdown. Except in any section on phonons, the scattering isn't calculated. Every state is assumed to have either the same mean free path λ or the same relaxation time, whose size then cancels from the weak-field Hall coefficient.", "definitions": "The Hall tensor R is that of E = (R B) × J, and is negative for electrons. Its mean is a third of its trace. The Hall density is 1/|eR|, from that mean, and counts the carriers only for a single round pocket. ρλ is the resistivity times an equal path, and its mean is that of the mean conductivity. The Hall mobility is the size of the mean R over the mean resistivity, so in an anisotropic metal it mixes directions. It's left out where the anisotropy is extreme, or puts it above the mobility for every choice of axes. The ballistic conductance is per area of the named plane. x lies along a, y in the plane of a and b, and z at right angles to both.", "tests": "Our tests, as shares of a Hall tensor's largest component (or of 0.5e-10 m³/C, if that is more), for assumed scattering: in the main method, finer meshes and sheets moved about 4,000 metals' tensors at 0 K by a median 0.3%, about one in 100 by over 10%, and the worst by 56%. Our own sum over the triangles stands in for the orbits where the usual sheets failed, where ρλ differs over tenfold between directions, or where the tensors at 0 and 295 K lie very far apart. In PBEsol, VASP with BoltzTraP2 repeated 131 cells of up to 8 atoms within a median 2.5% for equal paths and 5% for equal times, though a tenth were over about 20% off, and the worst 73%. The finer settings moved the mean transverse magnetoresistance at 100 T nm by a median 0.3% of itself and up to 20%, where it's over 0.001%. HSE06's k-mesh is twice as coarse as the others', and neither it nor the phonons' meshes were tested.", "lab_check": "Our Hall coefficients missed their lab check, which was fixed beforehand for equal paths. In 15 nonmagnetic compounds at room temperature, two of them silicides and none an aluminide, the main method's differed from the measured ones by a median 59%, with one sign wrong, and 5 of 14 elements' signs were wrong too. For equal times the compounds' differed by 57%, with no sign wrong. With the phonons' own scattering they differed by 39%, with no sign wrong, in the 14 that gave a value. Most of the measurements are of films or were read off figures, and three doubtful ones were left out. Other studies of three of our worst misses, which we looked for only afterwards, differ from those used by up to tenfold and lie nearer to ours, so these figures may overstate our errors up to twofold.", "series": ["Crystals in P6_3/mmc with 2 Te and 2 X in the primitive cell: Hall coefficients"], "doubts": ["Dispersion may matter to its structure, and was left out, so any weakly bound layers or chains may lie too far apart.", "Some of these results are doubtful; see the notes after them."], "with_the_phonons'_scattering": {"method": "The linearised Boltzmann equation was solved at 295 K, at each functional's own 0 K lattice and without spin–orbit coupling, with harmonic phonons and their couplings from density-functional perturbation theory. It leaves out thermal expansion, anharmonicity, defects and all other scattering. The mean free path is ρλ over the resistivity, averaged over three axes.", "by_method": {"r²SCAN": {"Hall_coefficient_1e-10_m3_C": {"field along a": -2.03, "field along c": 7.06, "mean": 0.997}, "resistivity_uohm_cm": {"along a": 61.9, "along c": 27.6, "mean": 43.8}, "mean_free_path_nm": 4.53, "Hall_mobility_cm2_V_s": 2.3, "cell_lengths_A": [4.155, 4.155, 6.878]}, "PBEsol": {"Hall_coefficient_1e-10_m3_C": {"field along a": -0.33, "field along c": 5.61, "mean": 1.65}, "resistivity_uohm_cm": {"along a": 54.2, "along c": 34.5, "mean": 45.5}, "mean_free_path_nm": 3.86, "Hall_mobility_cm2_V_s": 3.6, "cell_lengths_A": [4.039, 4.039, 6.951]}, "RPBE": {"Hall_coefficient_1e-10_m3_C": {"field along a": -1.55, "field along c": 7.16, "mean": 1.35}, "resistivity_uohm_cm": {"along a": 72.5, "along c": 36.7, "mean": 54.7}, "mean_free_path_nm": 3.6, "Hall_mobility_cm2_V_s": 2.5, "cell_lengths_A": [4.192, 4.192, 6.994]}}, "the_resistivity's_lab_check": "This method missed its lab check. At room temperature the main method differed from the measured phonon-limited resistivities of 10 compounds by a factor of 1.6 on average (7 too low). Studies of one compound can differ by 70%. It differed from 16 less certain values, most of which include defects' resistance, by a factor of 1.9 on average (15 too low)."}, "Hall_coefficient_at_295_K_for_assumed_scattering_1e-10_m3_C": {"r²SCAN": {"equal_mean_free_paths": {"field along a": -2.46, "field along c": 10.6, "mean": 1.88}, "equal_relaxation_times": {"field along a": -1.51, "field along c": 8.91, "mean": 1.97}}, "PBEsol": {"equal_mean_free_paths": {"field along a": -2.62, "field along c": 9.81, "mean": 1.52}, "equal_relaxation_times": {"field along a": -1.27, "field along c": 8.17, "mean": 1.88}}, "LAK": {"equal_mean_free_paths": {"field along a": -2.51, "field along c": 10.3, "mean": 1.77}, "equal_relaxation_times": {"field along a": -1.57, "field along c": 8.73, "mean": 1.86}}, "HSE06": {"equal_mean_free_paths": {"field along a": -1.87, "field along c": 10.9, "mean": 2.4}, "equal_relaxation_times": {"field along a": -1.3, "field along c": 8.25, "mean": 1.88}}, "r²SCAN with spin–orbit coupling": {"equal_mean_free_paths": {"field along a": -2.53, "field along c": 10.6, "mean": 1.83}, "equal_relaxation_times": {"field along a": -1.53, "field along c": 8.91, "mean": 1.95}}}, "its_mean_for_equal_paths": {"sign": "All 5 methods with a value have it positive, though they share that assumption.", "range_across_methods_1e-10_m3_C": 0.88, "as_percent_of_their_mean_size": 47.0}, "from_that_mean": {"r²SCAN": {"sign": "as of holes", "Hall_density_1e22_per_cm3": 3.33, "Hall_density_per_atom": 0.855, "Hall_mobility_for_each_nm_of_path_cm2_V_s": 0.943}, "PBEsol": {"sign": "as of holes", "Hall_density_1e22_per_cm3": 4.1, "Hall_density_per_atom": 1.05, "Hall_mobility_for_each_nm_of_path_cm2_V_s": 0.798}, "LAK": {"sign": "as of holes", "Hall_density_1e22_per_cm3": 3.52, "Hall_density_per_atom": 0.904, "Hall_mobility_for_each_nm_of_path_cm2_V_s": 0.9}, "HSE06": {"sign": "as of holes", "Hall_density_1e22_per_cm3": 2.6, "Hall_density_per_atom": 0.669, "Hall_mobility_for_each_nm_of_path_cm2_V_s": 1.16}, "r²SCAN with spin–orbit coupling": {"sign": "as of holes", "Hall_density_1e22_per_cm3": 3.4, "Hall_density_per_atom": 0.874, "Hall_mobility_for_each_nm_of_path_cm2_V_s": 0.92}}, "by_band_in_r²SCAN_for_equal_paths": {"about": "The bands near the Fermi level, upwards in energy, but for those with next to no part. Two that a screw axis sticks together on a face of the zone count as one.", "bands": [{"percent_of_the_conductivity": 99.7, "part_of_the_mean_Hall_coefficient_1e-10_m3_C": 2.0}, {"percent_of_the_conductivity": 0.2, "part_of_the_mean_Hall_coefficient_1e-10_m3_C": -0.118}, {"percent_of_the_conductivity": 0.0, "part_of_the_mean_Hall_coefficient_1e-10_m3_C": -0.007}]}, "magnetoresistance": {"about": "The rise of the resistivity in a field, in % and to no finer than 0.001, for equal paths. It depends only on the field times the path. A mean is over fields and currents along x, y and z. These values have no lab check.", "transverse_mean": {"r²SCAN": {"100 T nm": 0.69, "1000 T nm": 23.0}, "PBEsol": {"100 T nm": 0.71, "1000 T nm": 22.0}, "LAK": {"100 T nm": 0.69, "1000 T nm": 23.0}, "HSE06": {"100 T nm": 0.55, "1000 T nm": 25.0}, "r²SCAN with spin–orbit coupling": {"100 T nm": 1.5, "1000 T nm": 35.0}}, "longitudinal_mean": {"r²SCAN": {"100 T nm": 0.3, "1000 T nm": 11.0}, "PBEsol": {"100 T nm": 0.29, "1000 T nm": 9.5}, "LAK": {"100 T nm": 0.3, "1000 T nm": 10.0}, "HSE06": {"100 T nm": 0.26, "1000 T nm": 11.0}, "r²SCAN with spin–orbit coupling": {"100 T nm": 0.3, "1000 T nm": 7.7}}, "in_r²SCAN_at_100_T_nm": {"field along x": {"current along x": 0.44, "current along y": 0.99, "current along z": 0.11}, "field along y": {"current along x": 1.0, "current along y": 0.42, "current along z": 0.11}, "field along z": {"current along x": 0.97, "current along y": 0.97, "current along z": 0.057}}}, "Fermi_surface": {"r²SCAN": {"rho_lambda_1e-16_ohm_m2": {"along a": 28.0, "along c": 12.6, "mean": 19.9}, "mean_speed_1e5_m_s": 3.97, "ballistic_conductance_1e15_S_m2": {"(0001)": 0.497, "(10-10)": 0.291, "(11-20)": 0.306, "(10-11)": 0.358}}, "PBEsol": {"rho_lambda_1e-16_ohm_m2": {"along a": 25.3, "along c": 12.8, "mean": 19.1}, "mean_speed_1e5_m_s": 3.59, "ballistic_conductance_1e15_S_m2": {"(0001)": 0.489, "(10-10)": 0.313, "(11-20)": 0.328, "(10-11)": 0.377}}, "LAK": {"rho_lambda_1e-16_ohm_m2": {"along a": 27.4, "along c": 12.7, "mean": 19.7}, "mean_speed_1e5_m_s": 4.06, "ballistic_conductance_1e15_S_m2": {"(0001)": 0.495, "(10-10)": 0.295, "(11-20)": 0.311, "(10-11)": 0.361}}, "HSE06": {"rho_lambda_1e-16_ohm_m2": {"along a": 30.8, "along c": 12.5, "mean": 20.7}, "mean_speed_1e5_m_s": 5.0, "ballistic_conductance_1e15_S_m2": {"(0001)": 0.503, "(10-10)": 0.273, "(11-20)": 0.288, "(10-11)": 0.34}}, "r²SCAN with spin–orbit coupling": {"rho_lambda_1e-16_ohm_m2": {"along a": 27.9, "along c": 12.7, "mean": 19.9}, "mean_speed_1e5_m_s": 3.97, "ballistic_conductance_1e15_S_m2": {"(0001)": 0.494, "(10-10)": 0.29, "(11-20)": 0.306, "(10-11)": 0.357}}}, "at_0_K": {"Hall_coefficient_1e-10_m3_C": {"r²SCAN": {"equal_mean_free_paths": {"field along a": -2.34, "field along c": 12.3, "mean": 2.54}, "equal_relaxation_times": {"field along a": -1.54, "field along c": 9.4, "mean": 2.11}}}, "largest_change_of_a_component_with_finer_meshes_and_sheets_in_r²SCAN": {"equal_mean_free_paths": {"1e-10_m3_C": 0.035, "percent_of_the_largest_component": 0.3}, "equal_relaxation_times": {"1e-10_m3_C": 0.039, "percent_of_the_largest_component": 0.4}}}, "copper_calculated_likewise": {"Hall_coefficient_at_295_K_1e-10_m3_C": {"with_the_phonons'_scattering": {"r²SCAN": -0.399, "PBEsol": -0.389, "RPBE": -0.477}, "equal_mean_free_paths": {"r²SCAN": -0.357, "PBEsol": -0.358, "LAK": -0.35, "HSE06": -0.375}, "equal_relaxation_times": {"r²SCAN": -0.452, "PBEsol": -0.453, "LAK": -0.444, "HSE06": -0.472}}, "transverse_magnetoresistance_at_100_T_nm_percent": {"r²SCAN": 0.027, "PBEsol": 0.027, "LAK": 0.027, "HSE06": 0.028}}, "structure_in_r²SCAN": {"conventional_cell": {"lengths_A": [4.1549, 4.1549, 6.878], "angles_deg": [90.0, 90.0, 120.0]}, "primitive_vectors_A": [[4.1549, 0.0, 0.0], [-2.0775, 3.5983, 0.0], [0.0, 0.0, 6.878]], "fractional_sites": [["Sc", 0.0, 0.0, 0.0], ["Sc", 0.0, 0.0, 0.5], ["Te", 0.3333, 0.6667, 0.25], ["Te", 0.6667, 0.3333, 0.75]]}, "notes_on_the_results": {"doubts": ["In HSE06 the program warned of a possible lower state, with a gap or unpaired spins, though true metals can get that warning too. None was searched for.", "In r²SCAN its ρλ differs 2.2-fold between directions, so a polycrystal's Hall coefficient can lie far from this mean."]}, "run_times": ["r²SCAN relaxation of the crystal, with a search for lower electronic states, in our DFT code (4 atoms): 86 s on 32 vCPUs (Intel Xeon).", "r²SCAN Fermi sheets at 295 K, with their orbits in a magnetic field, in our DFT code (4 atoms): 32 s on 16 vCPUs (AMD EPYC 9R45).", "r²SCAN Fermi sheets at 0 K, with their orbits in a magnetic field, in our DFT code, 2 runs (4 atoms): 11 to 16 s each on 16 vCPUs (AMD EPYC 9R45, Intel Xeon).", "PBEsol Fermi sheets at 295 K, with their orbits in a magnetic field, in our DFT code (4 atoms): 57 s on 16 vCPUs (AMD EPYC 9755).", "LAK Fermi sheets at 295 K, with their orbits in a magnetic field, in our DFT code (4 atoms): 30 s on 16 vCPUs (AMD EPYC).", "HSE06 Fermi sheets at 295 K, with their orbits in a magnetic field, in our DFT code (4 atoms): 22 s on 16 vCPUs (AMD EPYC 9R45).", "r²SCAN with spin–orbit coupling Fermi sheets at 295 K, with their orbits in a magnetic field, in our DFT code (4 atoms): 192 s on 16 vCPUs (Intel Xeon).", "r²SCAN phonons and their Hall coefficient, in our DFT code (4 atoms): 321 s on 32 vCPUs (Intel Xeon).", "PBEsol relaxation of the crystal, with a search for lower electronic states, in our DFT code (4 atoms): 30 s on 32 vCPUs (Intel Xeon).", "PBEsol phonons and their Hall coefficient, in our DFT code (4 atoms): 215 s on 32 vCPUs (Intel Xeon).", "RPBE relaxation of the crystal, with a search for lower electronic states, in our DFT code (4 atoms): 23 s on 32 vCPUs (AMD EPYC).", "RPBE phonons and their Hall coefficient, in our DFT code (4 atoms): 372 s on 32 vCPUs (AMD EPYC 9755)."]}